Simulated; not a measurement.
{"formula": "YPtAu2", "space_group": "I-4m2", "property": "electric field gradients and quadrupole couplings", "method": {"name": "r²SCAN", "program": "dft", "known_error": "These runs use's own PAW data, which differ from the ground state's."}, "notes": ["The gradients are for atoms at rest. Vzz is the tensor's principal value of largest size. A coupling is the size of eQVzz/h, for the isotope's tabulated quadrupole moment Q (Stone, IAEA, INDC(NDS)-0833, 2021). A site's number counts its element's sites in the structure's order.", "Spin–orbit coupling is left out, which can move the gradients at and beside Pt and Au. In our tests it moved some heavy elements' by next to nothing, and Bi's in Bi₂Se₃ by over half.", "We haven't compared a gradient at Pt with measurement, so the known error doesn't cover it."], "caution": "Some of these results are doubtful; see the notes after them.", "structure": {"cell": {"a": 4.158, "c": 8.653}, "sites": [["Y", "2a", 0, 0, 0], ["Pt", "2c", 0, 0.5, 0.25], ["Au", "2b", 0, 0, 0.5], ["Au", "2d", 0, 0.5, 0.75]], "relaxed_in": "r²SCAN", "starting_structure": "a calculated one from the Alexandria database"}, "values": {"sites": {"Y": {"Vzz_1e21_V_per_m2": -2.77, "asymmetry": 0.0}, "Pt": {"Vzz_1e21_V_per_m2": -0.48, "asymmetry": 0.0}, "Au1": {"Vzz_1e21_V_per_m2": -23.1, "asymmetry": 0.0, "Vzz_axis": "along c", "isotope": "197Au", "quadrupole_coupling_size_MHz": 306, "highest_NQR_line_MHz": 153}, "Au2": {"Vzz_1e21_V_per_m2": 8.28, "asymmetry": 0.0, "Vzz_axis": "along c", "isotope": "197Au", "quadrupole_coupling_size_MHz": 110, "highest_NQR_line_MHz": 54.8}}}, "ground_state": {"method": "r²SCAN", "program": "dft", "energy_above_hull_meV_per_atom": 69, "magnetic_order": "none"}, "notes_on_the_results": {"notes": ["By Löwdin's projections in the DFT code, Au1's d orbitals hold 9.65 electrons, and dxy + dx²−y² − (dxz + dyz)/2 − dz² is −0.04, with z along the axis of Vzz; Au2's d orbitals hold 9.62 electrons, and dxy + dx²−y² − (dxz + dyz)/2 − dz² is −0.01, with z along the axis of Vzz. These counts move charge from anions to cations, so they compare only between sites with like neighbours, and to about 0.03 electron. A positive imbalance makes Vzz more positive, but uneven p orbitals, which aren't counted, often outweigh it.", "The gradient at Pt is what is left of large parts that cancel.", "The gradient at Au1 and Au2 is less sure than the known error says. Those of linear gold(I) were 11 to 38% too small, and those of square-planar gold(III) up to 1.9 mm/s off, most of all where the measured one is near zero.", "At Y and Pt, a coarser mesh of k-points may change the gradient by up to a quarter, or by 0.04 × 10²¹ V/m² where it is small."]}, "run_times": {"this_property": ["r²SCAN single point with electric field gradients (4 atoms, 16,000 k-points): 5.2 min on 4 vCPUs (Intel Xeon).", "r²SCAN single point with electric field gradients on a coarser k-mesh as a check (4 atoms, 5,488 k-points): 80 s on 4 vCPUs (Intel Xeon).", "r²SCAN single point (4 atoms, 3,200 k-points): 51 s on 4 vCPUs (Intel Xeon).", "Together these used 29 vCPU-minutes."]}}